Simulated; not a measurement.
{"formula": "NpP2O6F2", "space_group": "C2/m", "property": "relaxed structure and formation energy", "method": {"name": "r²SCAN+rVV10", "program": "dft", "known_error": "On compounds of Pa to Cm in our tests, with or without rVV10, it missed over 50 measured formation enthalpies by 0.07 to 0.08 eV per atom and 147 volumes by 2.2% on average."}, "notes": ["A learned potential took the relaxation's first steps, and DFT finished it. No distortion of lower symmetry was looked for, except any that an order of spins or orbitals brings, so the crystal may be unstable against one.", "The values with spin–orbit coupling rest on a further run, with no atom moved and the spins started along c. All the others leave it out. With Pa to Cm we haven't tested the coupling's effect on the formation energy against measurement, and it can differ much between functionals and between programs.", "The hull is built from a list of measured and predicted phases of these elements, in the same method. Most of those were relaxed by a learned potential and then loosely by DFT, which in a few left the potential's cell as it was.", "In our tests the cohesive energies of Th to Cm missed by up to 1 eV per atom.", "A label such as O1 counts that element's sites, in the structure's order.", "A partly filled 5f shell has several states in r²SCAN, and a calculation can end in one that is up to 0.1 eV per atom above the lowest, with another gap and another ranking of the magnetic orders. An order of the 5f electrons can distort a crystal far more here than it really does: in our tests it strained a cubic one by 3.5%.", "The moments on neptunium are the spins alone, without the orbital moment, which opposes the spin and is usually as large or larger. The real moments on neptunium, and their order, may be quite different, or they may vanish.", "Neptunium has no stable isotope, so this crystal is radioactive.", "Its gap is called direct or indirect in the zone of the magnetic cell, which is twice as large as the crystal's primitive cell and folds its bands. r²SCAN puts the filled 5f levels of neptunium too high and the empty ones too low, so the real gap may be much wider than r²SCAN's, as it was by 1.5 to 2 eV in our tests of three dioxides.", "With spin–orbit coupling a gap in r²SCAN+rVV10 is usually too narrow, so it needn't be nearer the real one than the gap without.", "r²SCAN+rVV10 can choose the wrong magnetic order, or give one to a crystal that really has none."], "caution": "Some of these results are doubtful; see the notes after them.", "values": {"formation_energy_eV_per_atom": -2.921, "energy_above_hull_meV_per_atom": 0, "cohesive_energy_eV_per_atom": 5.73, "band_gap_eV": 1.56, "gap_is_direct": false, "least_direct_gap_eV": 1.75, "density_g_per_cm3": 4.76, "volume_Å3_per_atom": 13.74, "magnetic_order": "antiferromagnetic", "kind_of_order_is_decided_in_this_method": true, "net_moment_μB_per_formula_unit": 0.0, "formation_energy_with_spin_orbit_eV_per_atom": -2.922, "band_gap_with_spin_orbit_eV": 1.45, "dimensions_of_bonding": 2, "is_polar": false, "nearest_neighbours_Å": {"P–O": 1.51, "P–F": 1.55, "Np–O": 2.23}, "neighbours": {"Np": "6 O at 2.23 Å [NpO₆ octahedron, angles 87 to 93°]", "P": "3 O (2 at 1.51 and 1 at 1.52 Å) and 1 F at 1.55 Å", "O1": "1 P at 1.52 Å and 1 Np at 2.23 Å", "O2": "1 P at 1.51 Å and 1 Np at 2.23 Å", "F": "1 P at 1.55 Å"}, "lowest_mixture_of_other_formulas": [{"formula": "NpP4O12", "space_group": "I422", "share_of_atoms": 0.773, "formation_energy_eV_per_atom": -2.59, "structure_is_by_analogy": true}, {"formula": "NpF4", "space_group": "C2/c", "share_of_atoms": 0.227, "formation_energy_eV_per_atom": -3.992, "structure_is_from": "the Materials Project"}], "energy_above_that_mixture_meV_per_atom": -12}, "structure": {"cell": {"a": 9.867, "b": 5.745, "c": 5.333, "beta": 90.56}, "sites": [["Np", "2a", 0, 0, 0], ["P", "4i", 0.3259, 0, 0.3003], ["O", "4i", 0.173, 0, 0.2721], ["O", "8j", 0.1092, 0.2795, 0.7955], ["F", "4i", 0.3523, 0, 0.5881]], "relaxed_in": "r²SCAN+rVV10", "before_relaxation": {"source": "a calculated one, made by putting other elements into a structure from the Materials Project or the Crystallography Open Database and relaxing it with the learned potential PET-OMat", "space_group": "P-3m1", "cell": {"a": 5.728, "c": 6.932}, "sites": [["Np", "1a", 0, 0, 0], ["P", "2d", "1/3", "2/3", 0.2425], ["O", "6i", 0.1852, 0.8148, 0.183], ["F", "2d", "1/3", "2/3", 0.469]]}}, "notes_on_the_results": {"notes": ["The lowest orders that were compared lie within 1 meV per magnetic atom of each other, so in this method the crystal would order only below about 10 K, if at all, unless other pairs of spins couple more strongly.", "The crystal's relaxation began in space group P-3m1 with 11 atoms in the primitive cell, and didn't keep that symmetry.", "Through its 6 O, Np shares corners with 6 P. Through its 3 O and 1 F, P shares corners with 3 Np.", "The strongest bonds, judged by their lengths, form layers, and the shortest contact between those is O–F at 2.98 Å.", "The formation energy is relative to α-Np, black P (measured enthalpies usually start from red P or else from white P, which lies higher), O₂ molecules and F₂ molecules.", "Another structure of this formula, one from Alexandria in space group P-3m1, is level with the crystal, and has nearly the same volume.", "The starting structure's symmetry leaves electrons in a partly filled degenerate level, so strains that split it were tried too, and led to this state.", "Spin–orbit coupling, which the search of orders leaves out, splits an f shell's levels by itself, so the real crystal may gain nothing by distorting."]}, "run_times": {"relaxation_and_ground_state": ["r²SCAN+rVV10 single point, 11 runs (11 atoms): from 11 s (144 k-points, spin-polarised, light settings) to 2.0 min (96 k-points, spin-polarised, light settings) on 4 vCPUs (AMD EPYC), summing to 7.1 min.", "r²SCAN+rVV10 single point, 15 runs (spin-polarised): from 10 s (22 atoms, 75 k-points, light settings) to 2.2 min (22 atoms, 128 k-points) on 16 vCPUs (AMD EPYC), summing to 12 min.", "r²SCAN+rVV10 relaxation, 10 runs (spin-polarised): from 41 s (11 atoms, 750 k-points, 2 steps) to 4.0 min (22 atoms, 24 k-points, 17 steps) on 16 vCPUs (AMD EPYC), summing to 23 min.", "r²SCAN+rVV10 single point with band energies, 3 runs (22 atoms, spin-polarised): from 62 s (24 k-points, bands at 11 k-points) to 5.3 min (128 k-points, bands at 38 k-points) on 16 vCPUs, summing to 9.9 min.", "r²SCAN+rVV10+SOC single point with band energies, 2 runs (22 atoms, 24 k-points): 2.8 min (bands at 11 k-points) and 22 min (with a search for the band edges over many further k-points) on 16 vCPUs.", "Together these used 19 vCPU-hours."]}}